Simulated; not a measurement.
{"formula": "CoMn2Ti2S8", "space_group": "C2/m", "property": "relaxed structure and formation energy", "method": {"name": "r²SCAN", "program": "dft", "known_error": "On magnetic metals in our tests, it missed measured formation enthalpies by 0.08 eV per atom and volumes by 2% on average. Its competing phases and elements may have used any of our builds. Put on one zero, their energies agreed within 0.13 meV per atom in nine of ten, but about one magnetic run in fifty ended in another state."}, "notes": ["A learned potential took the relaxation's first steps, and DFT finished it. No distortion of lower symmetry was looked for, except any that an order of spins or orbitals brings, so the crystal may be unstable against one.", "The hull is built from a list of measured and predicted phases of these elements, in the same method. Most of those were relaxed by a learned potential and then loosely by DFT, which in a few left the potential's cell as it was.", "In our tests the cohesive energies of 22 transition metals missed by 0.4 eV per atom on average, and a compound carries its elements' errors in proportion.", "The states at the Fermi level are averaged over about 0.1 eV.", "A label such as S1 counts that element's sites, in the structure's order.", "Our list of phases has no other structure of this formula, so none was compared.", "Without a U, r²SCAN can turn an insulating sulfide or selenide with moments into a metal, as r²SCAN did GaV₄S₈ in our tests, though most such metals had no gap in HSE06 either.", "r²SCAN can give a metal moments that are too large, or that the real one lacks, and can choose the wrong order."], "structure": {"cell": {"a": 11.128, "b": 6.912, "c": 8.027, "beta": 132.24}, "sites": [["Co", "2a", 0, 0, 0], ["Mn", "4h", 0, 0.2607, 0.5], ["Ti", "4i", 0.2623, 0, 0.0162], ["S", "4i", 0.0261, 0, 0.3254], ["S", "4i", 0.4578, 0, 0.6681], ["S", "8j", 0.2067, 0.2447, 0.17]], "relaxed_in": "r²SCAN", "before_relaxation": {"source": "a calculated one, made by putting other elements into a structure from the Materials Project or the Crystallography Open Database and relaxing it with the learned potential PET-OMat", "space_group": "C2/m", "cell": {"a": 10.955, "b": 6.713, "c": 7.881, "beta": 133.55}, "sites": [["Co", "2a", 0, 0, 0], ["Mn", "4h", 0, 0.2716, 0.5], ["Ti", "4i", 0.2668, 0, 0.0244], ["S", "4i", 0.0311, 0, 0.3355], ["S", "4i", 0.4427, 0, 0.6533], ["S", "8j", 0.2053, 0.247, 0.1756]]}}, "values": {"formation_energy_eV_per_atom": -1.083, "energy_above_hull_meV_per_atom": 60, "cohesive_energy_eV_per_atom": 4.48, "band_gap_eV": 0.0, "states_at_fermi_level_per_eV_per_atom": 0.25, "unenhanced_sommerfeld_coefficient_mJ_per_K2_per_mol_of_atoms": 0.59, "density_g_per_cm3": 3.79, "volume_Å3_per_atom": 17.58, "magnetic_order": "ferromagnetic", "kind_of_order_is_decided_in_this_method": true, "net_moment_μB_per_formula_unit": 9.0, "dimensions_of_bonding": 3, "is_polar": false, "nearest_neighbours_Å": {"Ti–S": 2.35, "Mn–S": 2.37, "Co–S": 2.41}, "neighbours": {"Co": "6 S (4 at 2.41 and 2 at 2.43 Å) and 2 Ti at 2.83 Å [CoS₆ octahedron]", "Mn": "6 S (2 at 2.37, 2 at 2.42 and 2 at 2.46 Å) [MnS₆ octahedron, angles 84 to 92°]", "Ti": "6 S at 2.35 to 2.48 Å and 1 Co at 2.83 Å [TiS₆ octahedron, angles 86 to 93°]", "S1": "2 Mn at 2.42 Å, 1 Co at 2.43 Å and 1 Ti at 2.45 Å", "S2": "1 Ti at 2.35 Å and 2 Mn at 2.37 Å", "S3": "1 Co at 2.41 Å, 2 Ti at 2.41 and 2.48 Å and 1 Mn at 2.46 Å"}, "shortest_distances_of_other_pairs_Å": {"Mn–Mn": 3.31, "Mn–Ti": 3.32, "Ti–Ti": 3.46}, "lowest_mixture_of_other_formulas": [{"formula": "TiS2", "space_group": "P-3m1", "share_of_atoms": 0.462, "formation_energy_eV_per_atom": -1.498, "structure_is_from": "the Materials Project"}, {"formula": "MnS", "space_group": "F-43m", "share_of_atoms": 0.308, "formation_energy_eV_per_atom": -1.12, "structure_is_from": "the Materials Project"}, {"formula": "CoS2", "space_group": "Pa-3", "share_of_atoms": 0.231, "formation_energy_eV_per_atom": -0.46, "structure_is_from": "the Materials Project"}], "energy_above_that_mixture_meV_per_atom": 60}, "notes_on_the_results": {"notes": ["Through its 6 S, Co shares faces with 2 Ti, and corners with 8 Mn and 4 Ti. Through its 6 S, Mn shares edges with 2 Mn and 4 Ti, and corners with 4 Co. Through its 6 S, Ti shares a face with 1 Co, edges with 4 Mn and 2 Ti, and corners with 2 Co.", "The formation energy is relative to ferromagnetic fcc Co (lower in r²SCAN than its usual form), antiferromagnetic δ-Mn (lower in r²SCAN than its usual form), ω-Ti (lower in r²SCAN than its usual form) and orthorhombic S₈.", "The MnS in the mixture lies 45 meV per atom below its usual form, which is in space group Fm-3m (COD 9008675)."]}, "run_times": {"relaxation_and_ground_state": ["The learned potential PET-OMat, first guess at the structure, which DFT may not use (13 atoms): 9 s on 4 vCPUs (AMD EPYC).", "r²SCAN single point (13 atoms, 45 k-points, spin-polarised): 13 s on 4 vCPUs (AMD EPYC).", "r²SCAN single point, 24 runs (spin-polarised): from 11 s (13 atoms, 192 k-points, light settings) to 32 s (26 atoms, 96 k-points, light settings) on 16 vCPUs (AMD EPYC), summing to 7.7 min.", "r²SCAN relaxation, 3 runs (spin-polarised, 8 steps): from 34 s (13 atoms, 192 k-points) to 68 s (26 atoms, 96 k-points) on 16 vCPUs (AMD EPYC), summing to 2.4 min.", "r²SCAN single point with band energies, 2 runs (13 atoms, 360 k-points, spin-polarised): 26 s (bands at 46 k-points) and 57 s (bands at 271 k-points) on 16 vCPUs (AMD EPYC).", "Together these used 3.1 vCPU-hours."]}}